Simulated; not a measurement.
{"formula": "HfMoAl", "space_group": "Imma", "property": "orbital make-up of the electronic states", "method": {"name": "r²SCAN, with Löwdin's projections of the states", "program": "our DFT code", "known_error": "In our tests on 61 crystals, our DFT code and VASP agreed within 0.05 eV on a centre and 1 point on a share nine times in ten, but another choice of orbitals often changes a share by 10 to 60% of itself, and typically moves a centre by 0.1 eV, or by 0.3 for an early metal's d and 0.7 for a metal's p."}, "notes": ["Our DFT code projects the states on free atoms' orbitals, made orthogonal by Löwdin's method, and our own script averages over energy, so counts and shares are approximate.", "A shell's centre is the mean energy of the middle 80% of its filled states, over all its element's atoms, and its marks are the means around their 10% and 90% points. Its count includes its share of the bonds, so a formally empty shell has one too.", "Energies are from the Fermi level, and states are counted down to −17 eV. A shell may have gaps between its marks, so its centre is a mean and needn't be a level. Weight in a distant band can pull a mark far out, and the centre too.", "Densities of states are of both spins, and are converged to about 5%, except beside narrow peaks and in dips. Those at the Fermi level are averaged over about 0.1 eV, so beside a steep edge they take in its tail.", "The rest of the states lies in shells that aren't named, such as most elements' outer s, or in no orbital, as between the atoms. Most metals' empty p shells aren't projected on, so their neighbours' counts and shares take in part of that weight.", "These states are calculated without spin–orbit coupling, which would split Hf 5d."], "values": {"filled_shells": {"Hf 5d": {"electrons_per_atom": 2.9, "centre_eV": -1.85, "lower_mark_eV": -4.6, "upper_mark_eV": -0.3}, "Mo 4d": {"electrons_per_atom": 5.4, "centre_eV": -2.17, "lower_mark_eV": -4.3, "upper_mark_eV": -0.7}, "Al 3p": {"electrons_per_atom": 2.3, "centre_eV": -3.07, "lower_mark_eV": -6.1, "upper_mark_eV": -1.0}}, "states_at_the_fermi_level_per_eV_per_atom": 0.71, "mean_states_per_eV_per_atom_in_ranges_from_the_fermi_level": {"−1.5 to 0 eV": 0.84, "−0.3 to 0 eV": 0.71, "0 to 0.3 eV": 0.76, "0 to 1.5 eV": 0.69}, "shares_at_the_fermi_level_percent": {"Hf 5d": 45, "Mo 4d": 38, "Al 3p": 7, "the rest": 10}, "states_at_the_fermi_level_per_eV_per_atom_of_its_element": {"Hf 5d": 0.97, "Mo 4d": 0.81, "Al 3p": 0.15}}, "structure": {"cell": {"a": 5.263, "b": 5.297, "c": 7.54}, "sites": [["Hf", "4e", 0, 0.25, 0.6196], ["Mo", "4c", 0.25, 0.25, 0.25], ["Al", "4a", 0, 0, 0]], "relaxed_in": "r²SCAN", "starting_structure": "a calculated one from the Open Quantum Materials Database"}, "ground_state": {"method": "r²SCAN", "program": "our DFT code", "energy_above_hull_meV_per_atom": 13, "magnetic_order": "none"}, "notes_on_the_results": {"notes": ["Within 1.5 eV of the Fermi level the density of states, per eV and atom and averaged over about 0.1 eV, is highest (1.30) at the lower end of that range. Within 1.5 eV of the Fermi level it is lowest (0.53) at the upper end of that range."]}, "run_times": {"this_property": ["Our DFT code, r²SCAN single point with density of states (6 atoms, 10×10×10 k-mesh, 17×17×17 k-mesh for the density of states): 22 s on 16 vCPUs (AMD EPYC)."]}}